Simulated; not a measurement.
{"formula": "Hf2ZnC", "space_group": "R3m", "property": "Bader charges", "method": {"name": "r²SCAN, with Bader's analysis of the density", "program": "our DFT code", "known_error": "In our tests on over 100 crystals, our DFT code's and VASP's mean charges of an element differed by 0.01 e in the median, and by about 0.3 e at most, in perchlorates, where our DFT code's match a calculation with all the electrons."}, "notes": ["Sites are numbered by element in the order of the structure's list, and are given only where an element's atoms differ by 0.05 e or more.", "A Bader charge is not an oxidation state: in a salt it's usually smaller, and in an alloy it also counts how the atoms share the space.", "Our own script averages the atoms' charges, and gives any maximum of the density on a bond between two like atoms of a non-metal or metalloid to those atoms.", "Electrons between the atoms, as in an electride, count as an atom's unless the density has a maximum there.", "The values leave out spin–orbit coupling."], "values": {"mean_charges_e": {"Hf": 1.59, "Zn": -0.92, "C": -2.26}, "charges_of_unlike_sites_e": {"Hf1": 1.65, "Hf2": 1.53}, "mean_basin_volumes_Å3": {"Hf": 14.4, "Zn": 22.9, "C": 13.6}}, "structure": {"cell": {"a": 3.251, "c": 21.447}, "sites": [["Hf", "3a", 0, 0, 0], ["Hf", "3a", 0, 0, 0.2162], ["Zn", "3a", 0, 0, 0.442], ["C", "3a", 0, 0, 0.6099]], "relaxed_in": "r²SCAN", "starting_structure": "a guess, made by putting other elements into a known structure and scaling its cell"}, "ground_state": {"method": "r²SCAN", "program": "our DFT code", "energy_above_hull_meV_per_atom": 131, "magnetic_order": "none"}, "notes_on_the_results": {"notes": ["The remaining notes are on the crystal's structure and ground state.", "Another structure of this formula, one from Alexandria in space group Cmcm, lies 115 meV per atom below the crystal."]}, "run_times": {"this_property": ["Our DFT code, r²SCAN single point with Bader charges (4 atoms, 3,200 k-points): 47 s on 4 vCPUs (Intel Xeon)."]}}